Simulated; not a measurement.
{"material": "amorphous SiO₂/largely crystalline HfO₂ with an oxide layer of 75% Nb and 25% Ba", "family": "dipole layers between amorphous silica and largely crystalline hafnia", "design": {"dopant": "Nb", "codopant": "Ba", "share": 25}, "added_cations_1e14_per_cm2": {"Ba": 1.81, "Nb": 5.44}, "method": "Learned potentials made this structure. NEP89 quenched the two films, and PET-MAD relaxed them, and then, with every mass set to 25 u, melted the middle of the stack at 5000 K, held it at 3200 K for 4.5 ps, cooled it to 1400 K in 9 ps and then to 100 K, and relaxed it. r²SCAN in our DFT code at 500 eV (PAW, Γ point, dipole correction) then relaxed it for up to 12 steps, towards 0.12 eV/Å. Atoms tagged 0 stayed where the potentials put them, and those tagged 2 moved as one body. The undoped stacks' and crystalline oxides' values were calculated beforehand in our DFT code, with the same PAW files. A threshold shift is the vacuum step of a blank, which is the same stack with a layer of HfO₂, less this stack's.", "check_against_measurements": {"summary": "This method missed its check against measured shifts twice. At first, against the stack with no layer, only three of La, Al, Y, Mg and Sc had the right sign, where four were asked. The blank was brought in after that, and Ti, Ta, Sr and three lanthanides were tried, the last with Y standing in for them in the melt. Differences between layers were then 0.32 V off (root mean square), where 0.25 was allowed and predicting no change gives 0.44. Against the blank, ten of the 11 shifts were too negative, and two of the three measured as positive weren't reproduced. The most negative shift was about twice the largest reported for it, and for the four new elements with negative measured shifts, differences were no better than predicting none. So the check supports a large change's direction, and not its size. Most measured doses are unknown, and two values are inferred from abstracts. The other elements, and the gap, thickness and energy, are unchecked.", "properties": {"threshold shift": {"bar": "missed, with differences between layers 0.32 V off, where 0.25 was allowed and predicting no change gives 0.44, and two of three measured positive shifts not reproduced", "least_change_taken_as_resolved": "0.75 V"}}}, "limits": "There is no silicon channel, gate metal or fixed charge, and the layer was put at the interface by hand. The potentials have no explicit long-range electrostatics. PET-MAD's energies favour large dipoles more than r²SCAN's do, so it probably exaggerates differences between layers. The slab's free faces can set its gap. The melt's height is fixed by an assumed volume for each oxide, which the added thickness mostly repeats.", "zero_of_the_shifts": "The blank only adds HfO₂ to HfO₂, which should shift nothing, yet its vacuum step lies 0.26 ± 0.05 V from that of the stack with no layer, for an unknown cause. So the zero of these shifts is unsure by about that much, and those from the blank were mostly more negative than the measured ones.", "cells": 127, "threshold_shift_V": {"mean": -0.672, "standard_error": 0.066}, "added_thickness_angstrom": {"mean": 3.304, "standard_error": 0.026}, "slab_gap_r2SCAN_plus_HSE06_opening_eV": {"mean": 4.189, "standard_error": 0.046}, "energy_per_cation_from_crystalline_oxide_eV": {"mean": -0.639, "standard_error": 0.033}, "single_cells_shifts_V": [-1.55, -0.43, -0.85, 0.13, -1.92, 0.84, 0.74, -1.58, -1.06, -0.54, -0.5, -0.32, 0.22, -1.7, -0.75, -0.67, -1.04, 0.24, -0.18, -0.66, 0.71, -0.14, -0.4, -1.12, -0.46, -0.57, -1.43, 0.15, 0.51, 0.08, -1.26, -1.23, -0.2, -0.78, 0.11, -0.98, -0.21, -0.34, -1.36, -0.51, -0.71, -0.53, -1.33, -0.55, -0.58, -0.07, 0.9, -0.81, -0.84, -0.86, -1.38, 1.4, 0.84, 0.38, -0.75, -1.01, -2.27, -1.11, -1.5, -0.8, -0.93, -0.27, -0.68, -0.47, -0.29, -0.04, -0.62, -0.39, -1.2, -2.32, 0.92, 0.07, -1.42, 0.4, 0.39, -0.25, -1.29, -0.69, -0.62, -1.36, -0.89, -0.43, -1.96, -0.08, -1.44, -0.32, 0.44, -0.94, -0.89, -1.78, -0.67, -0.26, -1.04, -0.35, 0.16, -1.11, -1.25, -0.7, -2.0, -2.38, -2.53, -0.23, -0.93, 0.11, 0.15, -0.89, -0.83, -0.76, -1.74, -0.61, -1.1, -0.67, -1.46, -0.01, -0.15, -1.1, -2.1, -0.72, -0.92, -0.68, -0.72, -1.08, -0.65, -2.02, -0.72, -0.4, -1.11], "report": "Means over 127 cells, each ± its standard error. Learned potentials melted, quenched and relaxed them, and r²SCAN relaxed their middles further.\nLeft out: 1 because an atom of the melt reached an outer face.\nThreshold shift from the blank: −0.67 ± 0.07 V. Single cells scatter by 0.74 V, with quartiles of −1.10, −0.68 and −0.24 V.\nThat is a dipole of −0.25 ± 0.02 D for each added cation, counted positive where the hafnia's side is positive.\nFrom the stack with no layer, the shift would be −0.41 ± 0.07 V. The check against measurements didn't settle which zero is better.\nFormal ionic charges on the same atoms, with no electronic screening, would give −1.14 ± 0.38 V from the blank.\nIn 4 of the cells, HSE06 at fixed atoms moves the shift by −0.01 ± 0.02 V. That isn't included.\nNo measured shift was compared for Ba.\nNo measured shift was compared for Nb.\nBa: effective coordination number 5.6, with Ba–O bonds of 2.73 Å. Of its oxygens, 36% also bind Si and 42% Hf. Its depths have a standard deviation of 1.5 Å.\nNb: effective coordination number 4.6, with Nb–O bonds of 1.92 Å. Of its oxygens, 24% also bind Si and 53% Hf. Its depths have a standard deviation of 1.7 Å.\nAgainst the stack with no layer, Si–O–Si bridges change by +0.0 ± 0.2 a cell, and oxygens on just one Si by +0.0 ± 0.4. Against the blank, whose HfO₂ itself opens about two bridges, they change by +2.1 ± 0.2 and −4.0 ± 0.3.\nThickness added to the stack with no layer: +3.30 ± 0.03 Å. The melt was held 3.19 Å taller, by an assumed 43.9 Å³ for each added cation with its oxygen, so this thickness mostly repeats an input.\nGap of the whole slab: 4.19 ± 0.05 eV, against 5.09 in the blank. It is r²SCAN's mean of 3.14 eV, plus the 1.05 eV that HSE06 adds in 4 of the cells.\nIn r²SCAN the highest filled state lies 95% on O, with 38% in the two unmelted outer layers. In r²SCAN the lowest empty state lies 62% on Nb, 33% on O, with 2% in the two unmelted outer layers. A state's shares are as our DFT code divides it among the atoms, and another division would give other shares.\nEnergy to take in a cation from BaO (space group 225, relaxed in r²SCAN in VASP) and Nb₂O₅ (space group 15, relaxed in r²SCAN in VASP): −0.64 ± 0.03 eV. It includes what the fast quench leaves in the glass.\nr²SCAN's root mean square force on the melted atoms was 0.21 eV/Å before it relaxed them. The largest force left in a cell has a median of 0.10 eV/Å, and is at most 1.90.", "run_times": ["melt and quench of 2 cells with the learned potential PET-MAD, 64 runs (169 atoms): 2,236 to 5,344 s each on 4 vCPUs (AMD EPYC, Intel Xeon).", "r²SCAN relaxation in our DFT code, 127 runs (169 atoms): 127 to 1,087 s each on 16 vCPUs (AMD EPYC, Intel Xeon).", "HSE06 single point in our DFT code, 4 runs (169 atoms): 777 to 958 s each on 16 vCPUs (Intel Xeon)."]}